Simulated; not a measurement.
{"formula": "Na2SrLaF8", "space_group": "I-4m2", "property": "relaxed structure and formation energy", "method": {"name": "r²SCAN", "program": "dft", "known_error": "On oxides and halides in our tests, it missed measured formation enthalpies by 0.07 eV per atom and volumes by 1% on average. Its competing phases and elements may have used any of our builds. Put on one zero, their energies agreed within 0.13 meV per atom in nine of ten, but about one magnetic run in fifty ended in another state."}, "notes": ["A learned potential took the relaxation's first steps, and DFT finished it. No distortion of lower symmetry was looked for, except any that an order of spins or orbitals brings, so the crystal may be unstable against one.", "The hull is built from a list of measured and predicted phases of these elements, in the same method. Most of those were relaxed by a learned potential and then loosely by DFT, which in a few left the potential's cell as it was.", "The states at the Fermi level are averaged over about 0.1 eV.", "A label such as Na1 counts that element's sites, in the structure's order.", "Our list of phases has no other structure of this formula, so none was compared.", "r²SCAN can give a metal moments that are too large, or that the real one lacks, and can choose the wrong order."], "caution": "Some of these results are doubtful; see the notes after them.", "values": {"formation_energy_eV_per_atom": -3.468, "energy_above_hull_meV_per_atom": 94, "cohesive_energy_eV_per_atom": 4.71, "band_gap_eV": 0.0, "states_at_fermi_level_per_eV_per_atom": 0.73, "unenhanced_sommerfeld_coefficient_mJ_per_K2_per_mol_of_atoms": 1.73, "density_g_per_cm3": 3.9, "volume_Å3_per_atom": 15.07, "magnetic_order": "ferromagnetic", "kind_of_order_is_decided_in_this_method": false, "net_moment_μB_per_formula_unit": 1.0, "dimensions_of_bonding": 3, "is_polar": false, "nearest_neighbours_Å": {"La–F": 2.41, "Na–F": 2.45, "Sr–F": 2.48}, "neighbours": {"Na1": "8 F at 2.46 Å [NaF₈ cube]", "Na2": "8 F at 2.45 Å [NaF₈ cube]", "Sr": "8 F at 2.48 Å [SrF₈ cube]", "La": "8 F at 2.41 Å [LaF₈ cube]", "F": "1 La at 2.41 Å, 2 Na at 2.45 and 2.46 Å and 1 Sr at 2.48 Å"}, "shortest_distances_of_other_pairs_Å": {"Na–Sr": 3.96, "Na–La": 3.96}, "lowest_mixture_of_other_formulas": [{"formula": "NaSrLaF6", "space_group": "P3", "share_of_atoms": 0.75, "formation_energy_eV_per_atom": -4.087, "structure_is_by_analogy": true}, {"formula": "NaF", "space_group": "Fm-3m", "share_of_atoms": 0.167, "formation_energy_eV_per_atom": -2.951, "structure_is_from": "the Materials Project"}, {"formula": "F2", "space_group": "C2/c", "share_of_atoms": 0.083, "formation_energy_eV_per_atom": -0.048, "structure_is_from": "the Materials Project"}], "energy_above_that_mixture_meV_per_atom": 94}, "structure": {"cell": {"a": 5.596, "c": 11.547}, "sites": [["Na", "2a", 0, 0, 0], ["Na", "2c", 0, 0.5, 0.25], ["Sr", "2b", 0, 0, 0.5], ["La", "2d", 0, 0.5, 0.75], ["F", "16j", 0.2455, 0.251, 0.8725]], "relaxed_in": "r²SCAN", "before_relaxation": {"source": "a calculated one from the Alexandria database", "space_group": "I-4m2", "cell": {"a": 5.688, "c": 11.647}, "sites": [["Na", "2a", 0, 0, 0], ["Na", "2c", 0, 0.5, 0.25], ["Sr", "2b", 0, 0, 0.5], ["La", "2d", 0, 0.5, 0.75], ["F", "16j", 0.2442, 0.2551, 0.8719]]}}, "notes_on_the_results": {"notes": ["Through its 8 F, each Na shares edges with 4 Na, 4 Sr and 4 La. Through its 8 F, Sr shares edges with 8 Na and 4 La. Through its 8 F, La shares edges with 8 Na and 4 Sr.", "The formation energy is relative to bcc Na, fcc Sr (ferromagnetic in r²SCAN, unlike the real metal; the moments lower that metal by about 8 meV per Sr atom), double hcp La and F₂ molecules.", "The magnetic order is undecided, since a rougher run with opposed spins, which are slight within the atomic spheres, ended near or below parallel spins and wasn't followed up.", "Its Fermi level lies about 0.2 eV below a gap of about 7.4 eV, with 1 hole between them for every 12 atoms. The crystal's carriers and moments are those of holes in its anions' p bands. A functional without exact exchange spreads such holes too far, and so can a hybrid on the same symmetric structure. A real crystal would probably trap them, on single anions or in bonds between two, and not be a magnetic metal."]}, "run_times": {"relaxation_and_ground_state": ["The learned potential PET-MAD, first guess at the structure, which DFT may not use (12 atoms): 12 s on 4 vCPUs (AMD EPYC).", "r²SCAN single point, 9 runs (12 atoms): from 15 s (147 k-points, light settings) to 45 s (600 k-points) on 4 vCPUs (Intel Xeon), summing to 4.8 min.", "r²SCAN single point, 3 runs (12 atoms, spin-polarised): from 8 s (147 k-points, light settings) to 15 s (600 k-points) on 16 vCPUs, summing to 35 s.", "r²SCAN relaxation, 3 runs (12 atoms): from 10 s (600 k-points, 5 steps) to 29 s (200 k-points, spin-polarised, 7 steps) on 16 vCPUs, summing to 59 s.", "r²SCAN single point with band energies, 2 runs (12 atoms, 600 k-points, spin-polarised): 13 s (bands at 8 k-points) and 25 s (bands at 114 k-points) on 16 vCPUs (Intel Xeon).", "Together these used 55 vCPU-minutes."]}}